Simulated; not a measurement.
{"formula": "C19H12ClN3O", "space_group": "P-1", "property": "Bader charges", "method": {"name": "r²SCAN+rVV10, with Bader's analysis of the density", "program": "our DFT code", "known_error": "In our tests on over 100 crystals, our DFT code's and VASP's mean charges of an element differed by 0.01 e in the median, and by about 0.3 e at most, in perchlorates, where our DFT code's match a calculation with all the electrons."}, "notes": ["Sites are numbered by element in the order of the structure's list, and are given only where an element's atoms differ by 0.05 e or more.", "A Bader charge is not an oxidation state: in a salt it's usually smaller, and in an alloy it also counts how the atoms share the space.", "Our own script averages the atoms' charges, and gives any maximum of the density on a bond between two like atoms of a non-metal or metalloid to those atoms.", "The remaining notes are on the crystal's structure and ground state.", "In a crystal of molecules, the gap in r²SCAN+rVV10 was typically 35 to 45% narrower than by G₀W₀ in our tests."], "structure": {"cell": {"a": 5.936, "b": 11.297, "c": 11.077, "alpha": 95.2, "beta": 102.02, "gamma": 100.78}, "sites": [["C", "2i", 0.006, 0.2586, 0.1003], ["C", "2i", 0.0251, 0.6408, 0.5985], ["C", "2i", 0.0548, 0.6293, 0.9202], ["C", "2i", 0.1576, 0.8488, 0.9547], ["C", "2i", 0.1724, 0.5767, 0.665], ["C", "2i", 0.2389, 0.8052, 0.3259], ["C", "2i", 0.2347, 0.253, 0.1797], ["C", "2i", 0.2479, 0.9232, 0.3008], ["C", "2i", 0.2694, 0.6247, 0.9944], ["C", "2i", 0.3748, 0.844, 0.028], ["C", "2i", 0.3299, 0.0285, 0.6239], ["C", "2i", 0.3358, 0.147, 0.5972], ["C", "2i", 0.3477, 0.7706, 0.6728], ["C", "2i", 0.3393, 0.2726, 0.8737], ["C", "2i", 0.432, 0.7321, 0.0492], ["C", "2i", 0.4158, 0.3537, 0.2137], ["C", "2i", 0.4486, 0.7714, 0.3758], ["C", "2i", 0.457, 0.1297, 0.2878], ["C", "2i", 0.4625, 0.0077, 0.3234], ["H", "2i", 0.0629, 0.4552, 0.1256], ["H", "2i", 0.1108, 0.9351, 0.9386], ["H", "2i", 0.0734, 0.7394, 0.306], ["H", "2i", 0.0882, 0.9529, 0.2621], ["H", "2i", 0.1508, 0.484, 0.6841], ["H", "2i", 0.1544, 0.3938, 0.4528], ["H", "2i", 0.1633, 0.9636, 0.604], ["H", "2i", 0.1752, 0.1748, 0.5552], ["H", "2i", 0.2143, 0.1837, 0.8444], ["H", "2i", 0.3177, 0.5379, 0.0059], ["H", "2i", 0.4134, 0.4427, 0.1857], ["H", "2i", 0.5004, 0.9274, 0.0712], ["O", "2i", 0.2821, 0.3656, 0.8421], ["N", "2i", 0.1314, 0.759, 0.6032], ["N", "2i", 0.2586, 0.1436, 0.2158], ["N", "2i", 0.379, 0.6591, 0.7126], ["Cl", "2i", 0.4358, 0.6213, 0.4036]], "relaxed_in": "r²SCAN+rVV10", "starting_structure": "a measured one from the Crystallography Open Database"}, "values": {"mean_charges_e": {"C": 0.22, "H": 0.09, "O": -1.19, "N": -1.29, "Cl": -0.27}, "charges_of_unlike_sites_e": {"C1": -0.01, "C2": 0.5, "C3": -0.02, "C4": -0.02, "C5": 0.35, "C6": 0.02, "C7": 0.58, "C8": -0.02, "C9": -0.03, "C10": -0.04, "C11": -0.03, "C12": 0.0, "C13": 0.94, "C14": 1.0, "C15": -0.03, "C16": 0.42, "C17": 0.02, "C18": 0.66, "C19": -0.01, "H1": 0.06, "H2": 0.08, "H3": 0.1, "H4": 0.08, "H5": 0.15, "H6": 0.09, "H7": 0.11, "H8": 0.11, "H9": 0.04, "H10": 0.08, "H11": 0.12, "H12": 0.06, "N1": -1.24, "N2": -1.27, "N3": -1.37}, "mean_basin_volumes_Å3": {"C": 9.9, "H": 6.2, "O": 18.2, "N": 14.3, "Cl": 28.9}}, "ground_state": {"method": "r²SCAN+rVV10", "program": "our DFT code", "energy_above_hull_meV_per_atom": 273, "magnetic_order": "none"}, "notes_on_the_results": {"notes": ["The remaining notes are on the crystal's structure and ground state.", "Its volume ends 6% smaller and its cell's c ends 12% shorter than in the measured structure from which it began. The calculation leaves out thermal and zero-point expansion."]}, "run_times": {"this_property": ["Our DFT code, r²SCAN+rVV10 single point with Bader charges (72 atoms, 72 k-points): 32 s on 16 vCPUs (AMD EPYC)."]}}